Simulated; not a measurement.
{"fragment": "CCCC(CF)O", "formula": "C5OF", "face": "θ-CuAl₂(101)", "about": "Part of a network of reactions for the thermal atomic layer deposition of CuAl2 on itself. The slab was cut from the crystal at rev-vdW-DF2's lattice (a = 6.044, c = 4.870 Å), and is 6.3 Å thick, with its lowest 42% of atoms held and Al and Cu outermost. In rev-vdW-DF2 its surface energy is 20% above that of the lowest face that was tried, (001), at chemical potentials midway between those of the film's equilibria with its two neighbouring solids. In rev-vdW-DF2's tests of this slab with Cl, CO and an adatom, a finer k-mesh than the energies' moved an energy of adsorption by up to 0.03 eV (2.5%), a wider cell (where the site was the same) by 0.01 eV (1.1%), and more held layers by 0.11 eV (10.4%), where the percentages are of those energies' mean size. By rev-vdW-DF2's static energies this ending would take up more Al even at the film's Al-poor limit, so a lone fragment here binds to a face that would probably be partly covered. The film is taken to be this form of the crystal, though it may grow in another, or be amorphous.", "method": "Plane-wave PAW DFT. rev-vdW-DF2 made the structures and vibrations, from starts that learned potentials proposed, and r²SCAN+rVV10, optB88-vdW and RPBE are single points on those structures. optB88-vdW is close kin to rev-vdW-DF2, so their agreement shows little, and RPBE has no dispersion, so it binds large fragments too weakly. A star marks what is adsorbed. Each fragment is alone in its cell on a clean face, where a film that grows is crowded and rough. Energies are electronic, with no zero-point energy unless they say so. The slab is Al48Cu24, with its lowest 30 atoms held, in a cell of 1.41 nm² by 22.5 Å, with a dipole correction. Its k-mesh is 2×2 shifted for structures and 3×3 shifted for energies, which are extrapolated from a Gaussian smearing of 0.2 eV. Each energy had a search for lower electronic states. rev-vdW-DF2's also tested for a magnet, and the other methods have spin only where it found one. Free molecules and solids were relaxed in rev-vdW-DF2 too, in cells and meshes of their own, and each method has one cutoff for them and the slab. Atoms count as bonded within 1.22 times the sum of their covalent radii plus 0.1 Å, and hollows of different stacking aren't told apart. Wavenumbers are with the slab held still, so by the reduced mass the stretch of a bond to one of its atoms is too low, by up to about half where that atom is much the lighter.", "search": "The learned potential PET-MAD relaxed 112 starts, which were made by docking it at random sites. It then tried 96 changes to the lowest. Another learned potential relaxed 144 more starts. DFT relaxed 5 of the proposed structures.", "known_errors": ["Against 9 binding energies of H, O and small molecules on Ru, Rh and Ir, derived from measurements, the mean absolute error was 0.33 eV (29% of the mean size) in rev-vdW-DF2, 0.49 (43%) in r²SCAN+rVV10, 0.33 (29%) in optB88-vdW and 0.29 (25%) in RPBE. In rev-vdW-DF2, all of them were too strong. RPBE's error is mostly that of NH₃ and two alkanes, which it binds too weakly or not at all. In rev-vdW-DF2, 7 differences between them of over 0.2 eV (0.61 on average) were 25% off, and 100% had the right sign. So rev-vdW-DF2 missed our pass mark (0.2 eV and 25%, with differences under 50% off and 85% right in sign). Trends between faces are barely tested. No measured case had a halogen, a precursor or a large ligand, or was on Mo or a compound.", "A random 75 early fragments were searched again, about three times as hard and from another seed. In rev-vdW-DF2 that found a state over 0.1 eV lower (3% of a mean formation energy) in 6 of them, by at most 0.8 eV. The larger ones among them had had about 50 to 65 starts on PET-MAD, where later ones have 112."], "first_starts_that_became_something_else_on_PET-MAD": {"CCCC(C)O* + F*": 8, "CCCCCF* + O*": 2, "CCCCC* + F* + O*": 2, "cyclo[C(C(CF)(O))CC]*": 2, "others": 2}, "formation_energy_eV": {"reaction": "5 CH4(g) + H2O(g) + HF(g) → CCCC(CF)O* + 11.5 H2(g)", "rev-vdW-DF2": 9.28, "r²SCAN+rVV10": 10.25, "optB88-vdW": 8.93, "RPBE": 11.32, "range": "2.39 eV, 24% of their mean size (1.32 eV without RPBE)", "signs": "agree"}, "in_rev-vdW-DF2": {"bonded": "C to 2 Al and 1 Cu; C to 1 Al; C to 1 Al and 1 Cu (×2); C to 1 Cu; O to 1 Al", "bonds_to_the_slab_Å": {"C1–Al(s)": [2.02, 2.02], "C1–Cu(s)": [2.12], "C2–Al(s)": [2.0], "C3–Al(s)": [1.96], "C3–Cu(s)": [2.3], "C4–Cu(s)": [2.15], "O5–Al(s)": [1.84], "C6–Al(s)": [2.08], "C6–Cu(s)": [2.16]}, "own_bonds_Å": {"C1–C2": 1.41, "C2–C3": 1.41, "C3–C4": 1.45, "C4–O5": 1.35, "C4–C6": 1.42, "C6–F7": 1.38}, "bader_charge_e": -4.42, "bader_charges_e": {"C1": -1.54, "C2": -0.6, "C3": -0.73, "C4": 0.52, "O5": -1.29, "C6": -0.11, "F7": -0.65}, "work_function_eV": {"clean": 4.6, "with_it": 4.76}, "d_band_centre_of_the_bonded_atoms_when_clean_eV": -3.3, "largest_move_of_a_slab_atom_Å": 1.33, "poses_and_their_eV_above_it_on_the_structures_mesh": [["C to 2 Al and 1 Cu; C to 1 Al; C to 1 Al and 1 Cu (×2); C to 1 Cu; O to 1 Al", 0.0], ["C to 2 Al and 1 Cu; C to 1 Al and 1 Cu (×2); C to 1 Al; O to 2 Al", 0.17], ["C to 2 Al and 1 Cu; C to 1 Al (×2); O to 3 Al; C to 1 Al and 1 Cu", 0.19], ["C to 2 Al and 1 Cu; C to 1 Al and 1 Cu (×2); C to 1 Al; O to 3 Al", 0.21], ["C to 2 Al and 1 Cu; C to 1 Al and 1 Cu (×2); C to 1 Al; O to 1 Al", 0.4]], "structure_Å": "C1 0.00 0.00 0.03; C2 -1.04 -0.57 0.79; C3 -2.28 0.10 0.89; C4 -3.40 -0.59 1.52; O5 -3.17 -1.83 1.99; C6 -4.68 0.01 1.40; F7 -5.70 -0.71 1.98; Al(s) 0.11 -0.30 -1.96; Cu(s) 2.05 -0.46 -0.24; Al(s) 0.82 1.84 -0.09; Al(s) -1.64 -2.44 1.16; Al(s) -2.02 1.56 -0.38; Cu(s) -3.95 -0.52 -0.56; Al(s) -5.32 1.57 0.17"}, "notes_on_the_results": {"doubts": ["It moves an atom of the slab by 1.33 Å, so it doesn't simply lie on the face as that was cut."]}, "run_times": ["a search for a fragment's poses with the learned potential PET-MAD (79 atoms): 659 s on 16 vCPUs (AMD EPYC).", "relaxations with a learned potential, and not DFT (79 atoms): 9 s on one shared H100.", "rev-vdW-DF2 relaxation of a slab, 6 runs (72 to 79 atoms): 53 to 135 s each on 16 vCPUs (AMD EPYC, Intel Xeon).", "rev-vdW-DF2 single point on a slab, with a search for lower electronic states, 3 runs (72 to 79 atoms): 18 to 459 s each on 16 vCPUs (AMD EPYC, Intel Xeon).", "r²SCAN+rVV10 single point on a slab, with a search for lower electronic states, 2 runs (72 to 79 atoms): 147 to 152 s each on 16 vCPUs (AMD EPYC, Intel Xeon).", "optB88-vdW single point on a slab, with a search for lower electronic states, 2 runs (72 to 79 atoms): 28 to 42 s each on 16 vCPUs (AMD EPYC).", "RPBE single point on a slab, with a search for lower electronic states, 2 runs (72 to 79 atoms): 21 to 75 s each on 16 vCPUs (AMD EPYC).", "rev-vdW-DF2 force constants of an adsorbate by finite differences in the DFT code, 2 runs (79 atoms): 264 to 349 s each on 16 vCPUs (AMD EPYC, Intel Xeon)."]}